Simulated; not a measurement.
{"step": "HCl* → Cl* + H*", "covered_by": "Co(Cp)*, 3 in the cell, or 2.0 a nm²", "abbreviations": {"Cp": "cyclopentadienyl, C5H5"}, "face": "CoSi₂(111)", "about": "Part of a network of reactions for the thermal atomic layer deposition of CoSi2 on itself. The slab was cut from the crystal at rev-vdW-DF2's lattice (a = 5.349 Å), and is 10.7 Å thick, with its lowest 50% of atoms held and Si outermost. In rev-vdW-DF2 it had the lowest surface energy of 18 endings of 9 low-index faces that aren't polar, each in its smallest cell, at chemical potentials midway between those of the film's equilibria with its two neighbouring solids. In rev-vdW-DF2's tests of this slab with Cl, CO and an adatom, a finer k-mesh than the energies' moved an energy of adsorption by up to 0.02 eV (1.6%), a wider cell (where the site was the same) by 0.01 eV (1.2%), and more held layers by 0.09 eV (7.5%), where the percentages are of those energies' mean size.", "method": "Plane-wave PAW DFT in our DFT code. rev-vdW-DF2 made the structures and vibrations, from starts that learned potentials proposed, and r²SCAN+rVV10, optB88-vdW and RPBE are single points on those structures. optB88-vdW is close kin to rev-vdW-DF2, so their agreement shows little. RPBE has no dispersion, so it binds large fragments too weakly, to the slab and to each other. A star marks what is adsorbed. Energies are electronic, with no zero-point energy unless they say so. PET-MAD ran with D3 dispersion. The slab is Co48Si96, with its lowest 72 atoms held, in a cell of 1.49 nm² by 27.5 Å, with a dipole correction. Its k-mesh is 2×2 shifted for structures and 3×3 shifted for energies, which are extrapolated from a Gaussian smearing of 0.2 eV. Each energy had a search for lower electronic states. rev-vdW-DF2's also tested for a magnet, and the other methods have spin only where it found one. In a bond or a structure the slab's atoms are marked (s) and the layer's (l), and z is from the slab's highest atom under the layer alone. Atoms count as bonded within 1.22 times the sum of their covalent radii plus 0.1 Å, and hollows of different stacking aren't told apart. Wavenumbers are with the slab held still, so by the reduced mass the stretch of a bond to one of its atoms is too low, by up to about half where that atom is much the lighter. The layer is held still too, so the stretch of a heavy atom's bond to one of its light atoms can be several times too low. The layer's copies are spectators, and whatever the equation names is added to them. Every structure has that same count, which stay whole on the slab but are arranged anew, and its energy is taken against the layer alone, as its own search arranged it, which needn't be the lowest way. What is added can squeeze the spectators into the rest of a small cell, which can cost more than on a wide face at this coverage. Only a metal atom that is added, bare or in a complex, may bond to spectators, and not if one of its ligands is their like. Any other bond to one counts as another species, and so as another step. Whether such a layer would form, or last at a process's temperature, isn't tested here. Each reactant and product is at its lowest found, in a cell of its own with the whole layer.", "the_layer_alone_in_rev-vdW-DF2": {"copies_by_their_bonds": {"Co to 3 Co and 4 Si": 3}}, "search": "The learned potential PET-MAD began 18 scans and 40 guesses with the bonds half made, tried tops in 112 further arrangements of the spectators, and refined the lowest. DFT tried 3 of its lowest paths, and a lower one may exist. Moves between sites, of the spectators too, are taken to be faster than the step.", "known_errors": ["Against 15 barriers of small molecules on Ru, Rh, Ir and NiAl, derived from measurements (three are those of functionals that match molecular beams, one of them RPBE), the mean absolute error was 0.41 eV (46% of the mean size) in rev-vdW-DF2, 0.50 (55%) in r²SCAN+rVV10, 0.35 (39%) in optB88-vdW and 0.16 (18%) in RPBE. On average rev-vdW-DF2 put the 7 from the gas 0.56 eV (77%) too low, the 5 splittings on the surface 0.29 eV (31%) too low and the 3 recombinations 0.28 eV (22%) too high. In rev-vdW-DF2, 29 differences between them of over 0.2 eV (0.87 on average) were 58% off, and 86% had the right sign. So rev-vdW-DF2 missed our pass mark (0.2 eV and 25%, with differences under 50% off and 85% right in sign). RPBE met it. Trends between faces are barely tested. No measured case had a halogen, a precursor or a large ligand, or was on Mo or a silicide.", "That check is of clean faces. Among spectators only two values were checked, water's binding among O on Ru and CO's barrier to burning among O on Rh (with 0.44 of a layer, against the measured 0.5), and the mean absolute error was 0.18 eV (20% of the mean size) in rev-vdW-DF2, 0.33 (37%) in r²SCAN+rVV10, 0.18 (21%) in optB88-vdW and 0.27 (30%) in RPBE. These are too few for a pass.", "A lower arrangement may exist. A fragment that is no step's reactant has seldom had such a start.", "Of 161 random states and tops on covered faces, a search twice as long from another seed found one lower by over 0.1 eV for 29 (18%), by 1.12 eV at most, and only a higher one for 25. It found one for 1 of the 2 that had none.", "In 14 random cases with no spin in the narrower cells, VASP's r²SCAN+rVV10 gave the saddles' heights over their two ends within 0.008 eV of this program's on average (1.0% of their mean size), and 0.04 eV at worst."], "outcome": "The top is a saddle that was converged on DFT's forces, with a negative curvature along its mode. DFT relaxations from its two sides gave the structures before and after it. Those could stop at 0.05 eV/Å, so either may be a shelf and no true minimum.", "top_above_the_reactants_eV": {"covered": {"rev-vdW-DF2": 0.03, "r²SCAN+rVV10": 0.02, "optB88-vdW": 0.04, "RPBE": 0.1, "range": "0.08 eV, of values near zero (0.02 eV without RPBE)"}, "clean": {"rev-vdW-DF2": 0.22, "r²SCAN+rVV10": 0.22, "optB88-vdW": 0.27, "RPBE": 0.37}}, "top_above_the_free_molecule_eV": {"covered": {"rev-vdW-DF2": -0.57, "r²SCAN+rVV10": -0.63, "optB88-vdW": -0.61, "RPBE": 0.01, "range": "0.64 eV, 141% of their mean size (0.06 eV without RPBE)", "signs": "too near zero to tell"}, "clean": {"rev-vdW-DF2": 0.0, "r²SCAN+rVV10": 0.0, "optB88-vdW": 0.02, "RPBE": 0.37}}, "top_above_the_products_eV": {"covered": {"rev-vdW-DF2": 1.05, "r²SCAN+rVV10": 1.19, "optB88-vdW": 1.08, "RPBE": 1.01, "range": "0.18 eV, 17% of their mean size (0.14 eV without RPBE)"}, "clean": {"rev-vdW-DF2": 1.29, "r²SCAN+rVV10": 1.6, "optB88-vdW": 1.28, "RPBE": 1.18}}, "reaction_energy_eV": {"covered": {"rev-vdW-DF2": -1.02, "r²SCAN+rVV10": -1.18, "optB88-vdW": -1.04, "RPBE": -0.9, "range": "0.28 eV, 27% of their mean size (0.16 eV without RPBE)", "signs": "agree"}, "clean": {"rev-vdW-DF2": -1.07, "r²SCAN+rVV10": -1.38, "optB88-vdW": -1.01, "RPBE": -0.81}}, "rates": {"about": "By transition-state theory, at kT/h over the highest in free energy of the top and the two sides, with no tunnelling, diffusion or count of equivalent paths. Where two fragments meet, a constant is per site, and is to be multiplied by both coverages. The adsorbate's atoms vibrate harmonically on a rigid slab, with imaginary modes and those under 50 cm⁻¹ raised to that, which understates the entropy of what is loosely bound. They leave out the layer's own vibrations and the entropy of its arrangements.", "°C": [200, 300, 400], "forward": {"rev-vdW-DF2_zero_point_change_to_the_top_eV": -0.09, "rev-vdW-DF2_prefactor_over_the_top_at_300_°C_per_s": "7.3e+12", "log10_rate_constant_per_s": {"rev-vdW-DF2": [13.0, 13.1, 13.1], "r²SCAN+rVV10": [13.0, 13.1, 13.1], "optB88-vdW": [13.0, 13.1, 13.1], "RPBE": [12.7, 12.8, 12.9], "range": [0.3, 0.3, 0.2], "range_without_RPBE": [0.0, 0.0, 0.0]}}, "backward": {"rev-vdW-DF2_zero_point_change_to_the_top_eV": -0.13, "rev-vdW-DF2_prefactor_over_the_top_at_300_°C_per_s": "2.9e+13", "log10_rate_constant_per_s": {"rev-vdW-DF2": [3.1, 5.0, 6.4], "r²SCAN+rVV10": [1.4, 3.6, 5.2], "optB88-vdW": [2.8, 4.8, 6.2], "RPBE": [4.0, 5.8, 7.0], "range": [2.6, 2.2, 1.8], "range_without_RPBE": [1.7, 1.4, 1.2]}}, "from_the_gas": {"about": "Of an ideal gas that is trapped at every collision, and then either leaves or takes this step, on 15 sites a nm². It assumes a free way to where the path begins, which may be a ready hole in the layer, so the real chance may be orders of magnitude lower.", "collisions_per_site_and_s_at_10_Pa": [13000.0, 12000.0, 11000.0], "log10_chance_per_collision_if_the_way_in_is_free": {"rev-vdW-DF2": [0.0, 0.0, 0.0], "r²SCAN+rVV10": [0.0, 0.0, 0.0], "optB88-vdW": [0.0, 0.0, 0.0], "RPBE": [-1.2, -1.2, -1.2], "range": [1.2, 1.2, 1.2], "range_without_RPBE": [0.0, 0.0, 0.0]}}}, "in_rev-vdW-DF2": {"apart": {"HCl*": "no bond to the slab", "Cl*": "Cl to 1 Si", "H*": "H to 1 Co and 1 Si"}, "along_the_path": {"before": {"eV_against_the_top_on_the_structures_mesh": -0.04, "parting_Cl1–H2_Å": 1.4, "bonded": "no bond to the slab"}, "top": {"eV_against_the_top_on_the_structures_mesh": 0.0, "parting_Cl1–H2_Å": 1.66, "bonded": "H to 1 Co"}, "after": {"eV_against_the_top_on_the_structures_mesh": -0.02, "parting_Cl1–H2_Å": 2.0, "bonded": "H to 1 Co"}}, "at_the_top": {"bonds_to_the_slab_Å": {"H2–Co(s)": [1.8]}, "own_bonds_Å": {"Cl1–H2": 1.66}, "bader_charge_e": -0.47, "bader_charges_e": {"Cl1": -0.58, "H2": 0.12}, "work_function_eV": {"the_layer_alone": 3.47, "with_it": 3.9}, "wavenumbers_cm-1": "495i 87 89 171 429 440", "to_the_nearest_spectators_Å": ["Cl1–H(l) 2.85", "Cl1–H(l) 2.86", "Cl1–H(l) 2.86"], "structure_Å": "Cl1 0.00 0.00 2.98; H2 0.00 0.00 1.32; Co(s) 0.01 0.00 -0.48; H(l) 2.41 -1.52 2.84; H(l) -2.53 1.33 2.84; H(l) 2.41 1.53 2.85"}}, "notes": ["Some of the clean face's values are from a cell of another width."], "doubts": ["The barrier to getting through the layer from the gas has no estimate here, and may be what limits this step.", "Some of these results are doubtful; see the notes after them."], "notes_on_the_results": {"doubts": ["In rev-vdW-DF2 the minimum just after the top is shallow, and lies about 1.03 eV above the products' own states. The way on from there wasn't followed, so the barrier may be too low.", "Past the top one product has yet to bond to the surface. DFT didn't follow the rest of the way, so the barrier may be too low."]}, "run_times": ["a search for a fragment's layers with the learned potential PET-MAD (232 atoms): 5,628 s on 16 vCPUs (AMD EPYC).", "anneals by molecular dynamics, and relaxations with a learned potential, and not DFT (177 atoms): 134 s on one shared H100.", "relaxations with a learned potential, and not DFT (177 atoms): 2 s on one shared H100.", "rev-vdW-DF2 relaxation of a slab in our DFT code, 4 runs (177 atoms): 290 to 599 s each on 16 vCPUs (AMD EPYC).", "rev-vdW-DF2 single point on a slab in our DFT code, with a search for lower electronic states, 4 runs (177 to 179 atoms): 52 to 1,958 s each on 16 vCPUs (AMD EPYC, Intel Xeon).", "a search for a fragment's poses with the learned potential PET-MAD (146 atoms): 327 s on 16 vCPUs (Intel Xeon).", "a search for a step's saddles with the learned potential PET-MAD, 2 runs (146 to 179 atoms): 2,365 to 2,788 s each on 16 vCPUs (Intel Xeon).", "a search for a fragment's poses among spectators with the learned potential PET-MAD (179 atoms): 702 s on 16 vCPUs (AMD EPYC).", "rev-vdW-DF2 search for a saddle and its ends in our DFT code, with the learned potential PET-MAD choosing the steps (179 atoms): 1,047 s on 16 vCPUs (AMD EPYC).", "r²SCAN+rVV10 single point on a slab in our DFT code, with a search for lower electronic states, 2 runs (177 to 179 atoms): 435 to 832 s each on 16 vCPUs (AMD EPYC, Intel Xeon).", "optB88-vdW single point on a slab in our DFT code, with a search for lower electronic states, 2 runs (177 to 179 atoms): 137 to 166 s each on 16 vCPUs (AMD EPYC, Intel Xeon).", "RPBE single point on a slab in our DFT code, with a search for lower electronic states, 2 runs (177 to 179 atoms): 72 to 277 s each on 16 vCPUs (AMD EPYC, Intel Xeon).", "rev-vdW-DF2 force constants of an adsorbate by finite differences in our DFT code (179 atoms): 754 s on 16 vCPUs (Intel Xeon)."]}